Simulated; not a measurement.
{"formula": "ZnGa2O4", "space_group": "Fd-3m", "property": "band gap's change with temperature", "method": {"name": "the non-adiabatic theory of Allen, Heine and Cardona, with r²SCAN's electrons and harmonic phonons from displaced atoms in a supercell, and a learned potential's thermal expansion", "program": "VASP 6.6.1, with our DFT code for the Born charges, the electronic permittivity and the expansion's effect on the gap; UPET 0.3.1 for the learned potentials; phonopy 4.13.0 to test the phonons; and our own scripts for the force constants, the longest polar waves, Fröhlich's estimate and the expansion", "known_error": "In our tests on tetrahedral group IV, III–V and II–VI semiconductors, 12 slopes near 300 K were typically 12% off measurement, mostly too gentle, and 15 zero-point shifts 40% off (most against the values in Miglio et al., arXiv:2011.12765), mostly too large in size, but other crystals may err far more: in LiH the method missed nearly all of the gap's measured fall from 0 to 300 K."}, "notes": ["Each shift, and each change of the cell, is from the static crystal, whose atoms are at rest. A band edge's shift is positive upward in energy. The edges' wave vectors are the ground state's, and a real or warm crystal may order its valleys otherwise. Excitons, spin–orbit coupling and the phonons' anharmonicity are left out.", "The thermal expansion is by the quasi-harmonic approximation to first order, in the learned potential PET-OMAD, on a structure that the potential relaxed and DFT didn't. Its strains are put on the cell that is given, and DFT gives their effect on the gap.", "Such potentials' expansions are typically 10 to 20% off measurement, and sometimes far more.", "The phonons were calculated in one supercell, of 112 atoms and with one wave vector for its electrons, and interpolated to a mesh of 14×14×14, with a correction for longer polar waves.", "A broadening of the levels by 20 meV leaves the polar phonons' part of the slope unsure by about 20%, and usually too steep.", "Fröhlich's binding, αħω, is what the field of the polar phonons alone would give a carrier at its band edge, and is only for comparison. Its mass is the square of the mean of √m over directions and over the edge's bands, a polar phonon's energy from the edge.", "A band edge's k is in the reciprocal vectors of the cell that is given.", "The gap at 300 K is the ground state's gap plus the shift, so it has that gap's error.", "The remaining notes are on the crystal's structure and ground state.", "The gap in r²SCAN is typically 20 to 30% too narrow, by our tests."], "caution": "The crystal's structure or ground state is in some doubt; see the notes after the results.", "structure": {"origin_choice": 2, "cell": {"a": 8.328}, "sites": [["Zn", "8a", 0.125, 0.125, 0.125], ["Ga", "16d", 0.5, 0.5, 0.5], ["O", "32e", 0.2616, 0.2616, 0.2616]], "relaxed_in": "r²SCAN", "starting_structure": "a calculated one from the Materials Project"}, "values": {"slope_at_300_K_meV_per_K": -0.61, "zero_point_shift_meV": -446, "shift_at_300_K_meV": -533, "change_from_0_to_300_K_meV": -87, "band_gap_at_300_K_in_r²SCAN_eV": 2.7, "by_vibrations_at_a_fixed_lattice": {"slope_at_300_K_meV_per_K": -0.45, "zero_point_shift_meV": -388, "shift_at_300_K_meV": -452}, "by_thermal_expansion": {"slope_at_300_K_meV_per_K": -0.15, "zero_point_shift_meV": -58, "shift_at_300_K_meV": -81}, "valence_edge_at_a_fixed_lattice": {"at": "a point near k = (0.56, 0.56, 0)", "slope_at_300_K_meV_per_K": 0.25, "zero_point_shift_meV": 254, "shift_at_300_K_meV": 288}, "conduction_edge_at_a_fixed_lattice": {"at": "Γ", "slope_at_300_K_meV_per_K": -0.21, "zero_point_shift_meV": -134, "shift_at_300_K_meV": -163}, "frohlich_coupling": {"hole": 3.3, "electron": 1.1}, "frohlich_binding_meV": {"hole": 257, "electron": 87}, "frohlich_mass_m_e": {"hole": 2.4, "electron": 0.27}, "mean_electronic_permittivity": 3.8, "mean_static_permittivity": 10.2, "mean_polar_phonon_meV": 79, "mean_phonon_meV": 47, "rms_displacement_along_one_axis_pm": {"O": {"0 K": 5.0, "300 K": 6.6}, "Zn": {"0 K": 3.9, "300 K": 6.8}, "Ga": {"0 K": 3.5, "300 K": 6.0}}, "volume_change_in_a_learned_potential_percent": {"0 K": 0.81, "300 K": 1.14}}, "measured": ["Measured: electronic permittivity 3.78 (single crystal, infrared ellipsometry).", "Measured: static permittivity 9.8 (spinel, at 9 GHz, depends on ceramic density).", "Measured: static permittivity 9.8 (spinel, ceramic).", "Measured: static permittivity 11.3 (single crystal, capacitance)."], "ground_state": {"method": "r²SCAN", "program": "our DFT code", "energy_above_hull_meV_per_atom": 0, "band_gap_eV": 3.23, "magnetic_order": "none"}, "notes_on_the_results": {"notes": ["A second learned potential, PET-MAD, gives its own expansion, likewise of a structure that it relaxed, which moves the gap by −56 meV at 0 K and −78 meV at 300 K, with a slope of −0.144 meV/K.", "Halving that mesh moves the shifts at 0 and 300 K by 23 and 22 meV, and the slope by 0.01 meV/K.", "In VASP's runs for the vibrations, the gap between the wave vectors of the ground state's edges is 3.23 eV before any shift.", "The remaining notes are on the crystal's structure and ground state.", "Learned potentials relaxed some other structures of this formula and put them higher, and DFT didn't calculate them, so one may still be lower.", "It is where weak absorption begins in thick crystals. A later study by ellipsometry puts the direct gap at 5.27 eV, which is 15% higher. That study suggests that defects cause the weak absorption (Hilfiker et al., Applied Physics Letters, 2021), though the tail of the broad absorption edge could too."]}, "run_times": {"this_property": ["Our DFT code, r²SCAN single point, 8 runs (14 atoms): from 5 s (4×4×4 k-mesh) to 7 s (7×7×7 k-mesh) on 4 vCPUs (AMD EPYC), summing to 48 s.", "Our DFT code, r²SCAN DFPT permittivity and Born charges with their ground state (14 atoms, 4×4×4 k-mesh, further k-points of its own for the field's response): 36 s on 4 vCPUs (AMD EPYC 7R43).", "The learned potential PET-OMAD, relaxation, and quasi-harmonic phonons in supercells (14-atom unit cell): 69 s on 4 vCPUs (AMD EPYC).", "Our DFT code, r²SCAN single point with band energies, 8 runs (14 atoms, 4×4×4 k-mesh): from 4 s to 11 s (both of those: bands at 24 k-points) on 4 vCPUs (AMD EPYC), summing to 47 s.", "The learned potential PET-MAD, relaxation, and quasi-harmonic phonons in supercells (14-atom unit cell): 74 s on 4 vCPUs (AMD EPYC)."]}}